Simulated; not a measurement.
{"formula": "CaZrO3", "space_group": "Pnma", "property": "relaxed structure and ground state", "method": {"name": "PBE0", "program": "dft", "in_general": "The crystal is relaxed with density functional theory in a plane-wave PAW code, using PBE0, a hybrid functional with a quarter of exact exchange, with spin. DFT starts from a learned potential's guess (PET-MAD or PET-OMat) where that lies near the starting structure, and from the starting structure too where the guess goes far. A few collinear magnetic orders are tried wherever a moment survives, and the relaxation keeps the starting symmetry unless such an order lowers it. All this is at 0 K, for perfectly ordered crystals, without zero-point energy, spin–orbit coupling, a Hubbard U or long-range dispersion forces. Here r²SCAN relaxes each crystal first and searches its magnetic orders. PBE0 then relaxes it again on a coarser k-mesh, and its energy is corrected to the usual mesh by the change that r²SCAN shows between the two. In HSE06, where we tested it, that leaves an error of about 2 meV per atom in an insulator, and up to 20 in a metal. Where both functionals give a crystal no moments and a gap of over 0.15 eV, and r²SCAN shows that the coarser mesh displaces its structure, that is corrected in the same way."}, "values": {"volume_Å3_per_atom": 12.84, "density_g_per_cm3": 4.64, "formation_energy_eV_per_atom": -3.446, "band_gap_eV": 6.43, "least_direct_gap_eV": 6.43, "magnetic_order": "none"}, "structure": {"cell": {"a": 5.756, "b": 8.004, "c": 5.576}, "sites": [["Ca", "4c", 0.0497, 0.25, 0.4868], ["Zr", "4a", 0, 0, 0], ["O", "4c", 0.4593, 0.25, 0.6057], ["O", "8d", 0.201, 0.5562, 0.6986]], "relaxed_in": "PBE0", "starting_structure": "a measured one from the Crystallography Open Database", "before_relaxation": {"space_group": "Pnma", "cell": {"a": 5.759, "b": 8.007, "c": 5.583}, "sites": [["Ca", "4c", 0.0495, 0.25, 0.4878], ["Zr", "4a", 0, 0, 0], ["O", "4c", 0.4599, 0.25, 0.6044], ["O", "8d", 0.2, 0.5554, 0.6976]]}}, "measured": ["Measured at an unlisted temperature: a = 5.759 Å, b = 8.007 Å and c = 5.583 Å (Levin et al., Journal of Solid State Chemistry 175, 170, 2003; COD 1532747). The relaxed volume is 0.2% smaller. In the measured cell, the relaxed fractional coordinates put every atom within 0.01 Å of its measured place."], "notes_on_the_results": {"notes": ["Relaxed CaZrO₃: space group Pnma, 20 atoms in the primitive cell, 12.84 Å³ per atom, 4.64 g/cm³", "Neighbours: Ca has 8 O at 2.33 to 2.86 Å [1 more O at 3.34 Å]. Zr has 6 O (2 at 2.09 and 4 at 2.10 Å) [ZrO₆ octahedron]. O1 has 2 Zr at 2.10 Å (145° apart) and 2 Ca at 2.33 and 2.45 Å. O2 has 2 Zr at 2.09 and 2.10 Å (146° apart) and 3 Ca (1 at 2.36, 1 at 2.65 and 1 at 2.86 Å). The shortest Ca–Zr distance is 3.28 Å and Ca–Ca 3.91 Å.", "Formation energy: −3.446 eV per atom, from fcc Ca (space group Fm-3m), hcp Zr (space group P6_3/mmc) and O₂ molecules.", "Magnetism: no moments.", "r²SCAN had relaxed the crystal to 12.90 Å³ per atom.", "Band gap (PBE0): 6.43 eV, direct, at Γ. On this structure r²SCAN's gap is 4.61 eV, and direct."]}, "run_times": {"this_calculation": ["r²SCAN single point, 4 runs (20 atoms): from 8 s (36 k-points, spin-polarised) to 28 s (150 k-points) on 4 vCPUs, summing to 64 s.", "r²SCAN relaxation (20 atoms, 36 k-points, 4 steps): 6 s on 16 vCPUs (AMD EPYC).", "PBE0 relaxation (20 atoms, 18 k-points, 5 steps): 25 s on 16 vCPUs (AMD EPYC).", "r²SCAN single point with band energies (20 atoms, 36 k-points, bands at 72 k-points): 11 s on 16 vCPUs (Intel Xeon).", "r²SCAN single point with band energies (20 atoms, 36 k-points, bands at 15 k-points): 11 s on 4 vCPUs (AMD EPYC).", "PBE0 single point with band energies (20 atoms, 24 k-points, bands at 3 k-points): 25 s on 16 vCPUs (AMD EPYC).", "Together these used 23 vCPU-minutes."]}}